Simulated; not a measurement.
{"formula": "LaZnNiFeO6", "space_group": "Cm", "property": "Bader charges", "method": {"name": "r²SCAN+U (U = 2.4 eV on Ni and 2.5 eV on Fe), with Bader's analysis of the density", "program": "our DFT code", "known_error": "In our tests on over 100 crystals, our DFT code's and VASP's mean charges of an element differed by 0.01 e in the median, and by about 0.3 e at most, in perchlorates, where our DFT code's match a calculation with all the electrons."}, "notes": ["Sites are numbered by element in the order of the structure's list, and are given only where an element's atoms differ by 0.05 e or more.", "A Bader charge is not an oxidation state: in a salt it's usually smaller, and in an alloy it also counts how the atoms share the space.", "Our own script averages the atoms' charges, and gives any maximum of the density on a bond between two like atoms of a non-metal or metalloid to those atoms.", "Electrons between the atoms, as in an electride, count as an atom's unless the density has a maximum there.", "The remaining notes are on the crystal's structure and ground state.", "r²SCAN+U can choose the wrong magnetic order, or give one to a crystal that really has none."], "caution": "The crystal's structure or ground state is in some doubt; see the notes after the results.", "structure": {"cell": {"a": 9.097, "b": 5.451, "c": 5.232, "beta": 124.93}, "sites": [["La", "2a", 0, 0, 0], ["Zn", "2a", 0.4987, 0, 0.4589], ["Ni", "2a", 0.2511, 0, 0.7406], ["Fe", "2a", 0.7483, 0, 0.2402], ["O", "2a", 0.507, 0, 0.8578], ["O", "2a", 0.991, 0, 0.5533], ["O", "4b", 0.1905, 0.2768, 0.4499], ["O", "4b", 0.3034, 0.2325, 0.0764]], "relaxed_in": "r²SCAN+U (U = 2.4 eV on Ni and 2.5 eV on Fe)", "starting_structure": "a calculated one from the Alexandria database"}, "values": {"mean_charges_e": {"La": 2.18, "Zn": 1.36, "Ni": 1.41, "Fe": 1.95, "O": -1.15}, "charges_of_unlike_sites_e": {"O1": -1.17, "O2": -1.11, "O3": -1.15, "O4": -1.16}, "mean_basin_volumes_Å3": {"La": 16.5, "Zn": 9.8, "Ni": 7.8, "Fe": 6.5, "O": 11.0}}, "ground_state": {"method": "r²SCAN+U", "program": "our DFT code", "energy_above_hull_meV_per_atom": 132, "magnetic_order": "ferromagnetic"}, "notes_on_the_results": {"notes": ["The remaining notes are on the crystal's structure and ground state.", "The crystal's relaxation began in space group Pc with 20 atoms in the primitive cell, and ended within 0.03 Å of the higher symmetry of space group Cm.", "The crystal comes out as a metal with its U, which suits insulators: a U favours moments, and an order of charges or orbitals that would open a gap can be missed."]}, "run_times": {"this_property": ["Our DFT code, r²SCAN+U single point with Bader charges (20 atoms, 420 k-points, spin-polarised): 2.5 min on 16 vCPUs (AMD EPYC)."]}}